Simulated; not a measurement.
{"formula": "C12H18Mn3N4O18", "space_group": "P-1", "property": "Bader charges", "method": {"name": "r²SCAN+U+rVV10 (U = 1.7 eV on Mn), with Bader's analysis of the density", "program": "our DFT code", "known_error": "In our tests on over 100 crystals, our DFT code's and VASP's mean charges of an element differed by 0.01 e in the median, and by about 0.3 e at most, in perchlorates, where our DFT code's match a calculation with all the electrons."}, "notes": ["Sites are numbered by element in the order of the structure's list, and are given only where an element's atoms differ by 0.05 e or more.", "A Bader charge is not an oxidation state: in a salt it's usually smaller, and in an alloy it also counts how the atoms share the space.", "Our own script averages the atoms' charges, and gives any maximum of the density on a bond between two like atoms of a non-metal or metalloid to those atoms.", "The remaining notes are on the crystal's structure and ground state.", "In our tests on oxides of divalent Mn or Ni, the gap in r²SCAN with a U was mostly too narrow, by up to 1.8 eV.", "r²SCAN+U+rVV10 can choose the wrong magnetic order, or give one to a crystal that really has none."], "caution": "The crystal's structure or ground state is in some doubt; see the notes after the results.", "structure": {"cell": {"a": 7.04, "b": 9.218, "c": 9.324, "alpha": 111.84, "beta": 109.05, "gamma": 99.14}, "sites": [["N", "2i", 0.1083, 0.187, 0.267], ["N", "2i", 0.1066, 0.2727, 0.54], ["H", "2i", 0.2812, 0.6894, 0.276], ["H", "2i", 0.3191, 0.8472, 0.4427], ["H", "2i", 0.3182, 0.876, 0.9518], ["H", "2i", 0.3159, 0.5999, 0.4971], ["H", "2i", 0.3078, 0.9902, 0.6675], ["H", "2i", 0.4208, 0.0232, 0.1388], ["H", "2i", 0.4929, 0.2714, 0.9786], ["H", "2i", 0.5326, 1.057, 0.6779], ["H", "2i", 0.4614, 0.6267, 0.1141], ["Mn", "1a", 0, 0, 0], ["Mn", "2i", 0.0927, 0.2495, 0.7736], ["C", "2i", 0.0556, 0.1522, 0.3814], ["C", "2i", 0.1956, 0.3436, 0.306], ["C", "2i", 0.1972, 0.4283, 0.5776], ["C", "2i", 0.2214, 0.3727, 0.1629], ["C", "2i", 0.2462, 0.4723, 0.4637], ["C", "2i", 0.2362, 0.5567, 0.7526], ["O", "2i", 0.0505, 0.9937, 0.6638], ["O", "2i", 0.1228, 0.2509, 0.0153], ["O", "2i", 0.163, 0.5062, 0.8384], ["O", "2i", 0.2526, 0.7952, 0.3156], ["O", "2i", 0.3052, 0.979, 0.0257], ["O", "2i", 0.3385, 0.7027, 0.8001], ["O", "2i", 0.3328, 0.5107, 0.1978], ["O", "2i", 0.4264, 0.9559, 0.6493], ["O", "2i", 0.4339, 0.2807, 0.8734]], "relaxed_in": "r²SCAN+U+rVV10 (U = 1.7 eV on Mn)", "starting_structure": "a measured one from the Crystallography Open Database"}, "values": {"mean_charges_e": {"N": -1.33, "H": 0.58, "Mn": 1.6, "C": 1.09, "O": -1.28}, "charges_of_unlike_sites_e": {"H1": 0.64, "H2": 0.64, "H3": 0.64, "H4": 0.12, "H5": 0.63, "H6": 0.64, "H7": 0.62, "H8": 0.63, "H9": 0.64, "C1": 1.88, "C2": 0.56, "C3": 0.56, "C4": 1.78, "C5": 0.02, "C6": 1.76, "O1": -1.31, "O2": -1.3, "O3": -1.28, "O4": -1.29, "O5": -1.28, "O6": -1.26, "O7": -1.27, "O8": -1.24, "O9": -1.26}, "mean_basin_volumes_Å3": {"N": 14.0, "H": 2.2, "Mn": 10.4, "C": 6.6, "O": 16.3}}, "ground_state": {"method": "r²SCAN+U+rVV10", "program": "our DFT code", "energy_above_hull_meV_per_atom": 115, "magnetic_order": "ferrimagnetic", "kind_of_order_is_decided_in_this_method": false}, "notes_on_the_results": {"notes": ["The remaining notes are on the crystal's structure and ground state.", "Its volume ends 7% smaller and its cell's a ends 6% shorter than in the measured structure from which it began. The calculation leaves out thermal and zero-point expansion.", "The magnetic order is undecided, since the lowest states are too close to rank with confidence.", "The gap depends on the order: in r²SCAN+U+rVV10 and on the same k-points, another state, with opposed spins and no net moment, has a gap that is 0.09 eV wider."]}, "run_times": {"this_property": ["Our DFT code, r²SCAN+U+rVV10 single point with Bader charges (55 atoms, 96 k-points, spin-polarised): 2.3 min on 16 vCPUs (AMD EPYC)."]}}